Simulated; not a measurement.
{"formula": "Zn2In2O5", "space_group": "R3m", "property": "band gap", "method": {"name": "HSE06, without phonons or spin–orbit coupling, but for the values that name the coupling", "program": "dft", "known_error": "In our tests on 31 oxides and halides of Zn, Cd, Ga, In, Ge, Sn or Sb, HSE06's gap was nearly always narrower than the measured one, by 0.55 eV on average."}, "values": {"band_gap_eV": 2.46, "gap_type": "direct", "valence_top_at": "Γ", "conduction_bottom_at": "Γ", "least_direct_gap_eV": 2.46, "band_gap_with_spin_orbit_eV": 2.44}, "measured": ["Measured on Zn2In2O5 (phase not stated): band gap 2.9 eV (3.6e+20 carriers per cm³)."], "structure": {"cell": {"a": 3.433, "c": 34.108}, "sites": [["Zn", "3a", 0, 0, 0], ["Zn", "3a", 0, 0, 0.1592], ["In", "3a", 0, 0, 0.4132], ["In", "3a", 0, 0, 0.5793], ["O", "3a", 0, 0, 0.0805], ["O", "3a", 0, 0, 0.2165], ["O", "3a", 0, 0, 0.3495], ["O", "3a", 0, 0, 0.4772], ["O", "3a", 0, 0, 0.9429]], "relaxed_in": "r²SCAN", "starting_structure": "a calculated one from the Alexandria database"}, "ground_state": {"method": "r²SCAN", "program": "dft", "energy_above_hull_meV_per_atom": 94, "band_gap_eV": 1.31, "magnetic_order": "none"}, "notes_on_the_results": {"notes": ["The gap with spin–orbit coupling is HSE06's, less the 0.02 eV that the coupling takes from the gap in r²SCAN on this structure."]}, "run_times": {"this_property": ["HSE06 single point with band energies (9 atoms, 128 k-points, bands at 1 k-point): 21 s on 16 vCPUs (Intel Xeon).", "r²SCAN+SOC single point with band energies (9 atoms, 100 k-points, with a search for the band edges over many further k-points): 10 s on 16 vCPUs (AMD EPYC).", "Together these used 8.3 vCPU-minutes.", "Of these, the runs added for a study of the band edges with spin–orbit coupling (methods run: r²SCAN+SOC) used 2.7 vCPU-minutes.", "A calculation may also rest on runs that weren't added for it."]}}